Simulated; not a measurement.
{"formula": "Rb2Zn(CO3)2", "space_group": "C2/m", "property": "effective masses", "method": {"name": "r²SCAN without spin–orbit coupling or phonons, as the bare bands' conductivity masses, averaged over each edge's carriers at 300 K", "program": "The DFT code and BoltzTraP2 26.3.1", "known_error": "In our tests against HSE06 with spin–orbit coupling, r²SCAN's mean masses were 8% off for the electrons of 12 semiconductors and 13% off for the holes of nine, which were mostly too light."}, "notes": ["A carrier's mass is the harmonic mean over directions.", "The distance to the next band is the least at one k-point, among the states within 0.1 eV of the edge.", "Values are capped at 50 mₑ. A heavier mass is only rough, and the interpolation's noise can make it far too light.", "Coordinates of k are in the reciprocal axes of the conventional cell.", "The remaining notes are on the crystal's structure and ground state.", "The gap in r²SCAN is typically 20 to 30% too narrow, by our tests."], "values": {"electron_mass_mₑ": 0.9, "electron_masses_by_direction_mₑ": {"along b": 0.44, "at 22° from [101]": 1.6, "at 11° from [10−1]": 2.6}, "electron_density_of_states_mass_mₑ": 1.1, "effective_density_of_conduction_states_at_300_K_per_cm3": 2.9e+19, "conduction_bottom_at": "Γ", "distance_to_the_next_conduction_band_eV": 1.48, "hole_mass_mₑ": 2.2, "hole_masses_by_direction_mₑ": {"along b": 0.79, "along a": 8.7, "normal to the ab plane": "over 50"}, "hole_density_of_states_mass_mₑ": 6.3, "effective_density_of_valence_states_at_300_K_per_cm3": 4e+20, "valence_top_at": "zone-boundary point k = (1, 0, −0.5)", "distance_to_the_next_valence_band_eV": 0.31}, "structure": {"cell": {"a": 11.468, "b": 4.982, "c": 6.602, "beta": 116.24}, "sites": [["Rb", "4i", 0.1882, 0, 0.6816], ["Zn", "2a", 0, 0, 0], ["C", "4i", 0.4879, 0, 0.2089], ["O", "4i", 0.368, 0, 0.1515], ["O", "8j", 0.0538, 0.2762, 0.2425]], "relaxed_in": "r²SCAN", "starting_structure": "a calculated one from the Alexandria database"}, "ground_state": {"method": "r²SCAN", "program": "dft", "energy_above_hull_meV_per_atom": 37, "magnetic_order": "none"}, "notes_on_the_results": {"notes": ["Holes, whose edge lies at the zone-boundary point k = (1, 0, −0.5): 0.79 mₑ along b, 8.66 along a and 120 normal to the ab plane, with a harmonic mean of 2.15. Their density-of-states mass, with all bands and valleys, is 6.29 mₑ. At the edge's own wavevector, the next band lies 0.46 eV lower. Among the states within 0.1 eV of the edge, that vertical distance falls to about 0.31 eV."]}, "run_times": {"this_property": ["r²SCAN single point with band energies, 5 runs (11 atoms, 60 k-points): from 4 s (bands at 259 k-points) to 7 s (bands at 295 k-points) on 16 vCPUs, summing to 25 s.", "r²SCAN single point with band energies (11 atoms, 60 k-points, bands at 1 k-point): 5 s on 4 vCPUs (Intel Xeon).", "BoltzTraP2, band interpolation and Boltzmann transport (11 atoms, 3 bands, 626 irreducible k-points): 6 s on 4 vCPUs (AMD EPYC).", "Together these used 7.4 vCPU-minutes."]}}